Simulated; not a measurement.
{"formula": "Ba2MgTeO6", "space_group": "Fm-3m", "property": "phonon spectrum", "method": {"name": "harmonic phonons by finite displacements in r²SCAN", "program": "The DFT code for the forces and phonopy 4.13 for the interpolation, with our own scripts for the force constants and sums", "known_error": "In our tests of r²SCAN on insulators without moments, the highest optical frequency at Γ, without any longitudinal shift, was typically 1.3% from the measured one (91 crystals) and the entropy at 298 K 1.2% (62), with nine in ten within about 6 and 4%, but one soft polar mode was 30% too low."}, "notes": ["The force constants are from frozen waves at 6 distinct wavevectors, on a superlattice that is at least 16 Å across.", "The LO–TO splitting is from Born charges and ε∞ found by perturbation theory with r²SCAN.", "The sums over the modes are given whether or not the crystal survives to each temperature, and leave out anharmonicity and thermal expansion.", "An instability between the calculated wavevectors could be missed, as could a weak one to a uniform strain.", "The Debye temperature is that of a Debye spectrum with the same mean frequency, and can lie far from the usual one, which rests on the sound waves.", "The dispersion's lines are in the reciprocal axes of the conventional cell, and run from Γ up to the wave that doubles the primitive cell. A point with * is interpolated, which is least sure for the lowest branches, and can make a real mode imaginary. At ζ = 0 the longitudinal modes have their shift for that direction.", "The values leave out spin–orbit coupling.", "The remaining notes are on the crystal's structure and ground state.", "The gap in r²SCAN is typically 20 to 30% too narrow, by our tests."], "structure": {"cell": {"a": 8.138}, "sites": [["Ba", "8c", 0.25, 0.25, 0.25], ["Mg", "4a", 0, 0, 0], ["Te", "4b", 0.5, 0.5, 0.5], ["O", "24e", 0.2617, 0, 0]], "relaxed_in": "r²SCAN", "starting_structure": "a calculated one from the Materials Cloud three-dimensional crystals database, as copied in the data set Massive Atomic Diversity"}, "values": {"has_imaginary_modes": false, "highest_frequency_cm-1": 719, "optical_frequencies_at_gamma_cm-1": [127, 127, 127, 149, 149, 149, 152, 152, 152, 276, 276, 276, 289, 289, 289, 376, 376, 376, 405, 405, 405, 530, 530, 620, 620, 620, 717], "frequencies_at_zone_boundary_cm-1": {"L": [88, 88, 106, 106, 116, 121, 159, 159, 189, 192, 202, 202, 271, 278, 278, 297, 320, 320, 374, 374, 393, 393, 456, 457, 581, 581, 589, 589, 707, 719], "X": [101, 103, 103, 107, 107, 154, 157, 157, 176, 188, 242, 242, 251, 259, 259, 311, 311, 317, 382, 382, 400, 400, 451, 480, 531, 622, 622, 635, 670, 703]}, "dispersion_cm-1": {"(ζ, 0, 0)": {"ζ = 0": [0, 0, 0, 127, 127, 127, 149, 149, 149, 152, 152, 177, 276, 276, 289, 289, 289, 330, 376, 376, 405, 405, 405, 465, 530, 530, 620, 620, 701, 717], "ζ = 1/2": [73, 73, 104, 115, 118, 118, 154, 154, 163, 191, 194, 194, 274, 274, 285, 299, 299, 304, 380, 380, 401, 401, 429, 472, 531, 578, 621, 621, 689, 716], "ζ = 1": [101, 103, 103, 107, 107, 154, 157, 157, 176, 188, 242, 242, 251, 259, 259, 311, 311, 317, 382, 382, 400, 400, 451, 480, 531, 622, 622, 635, 670, 703]}, "(ζ, ζ, 0)": {"ζ = 0": [0, 0, 0, 127, 127, 127, 149, 149, 149, 152, 152, 177, 276, 276, 289, 289, 289, 330, 376, 376, 405, 405, 405, 465, 530, 530, 620, 620, 701, 717], "ζ = 1/2": [77, 91, 105, 116, 119, 127, 159, 164, 181, 194, 199, 204, 269, 274, 288, 294, 306, 327, 373, 381, 394, 395, 448, 467, 562, 581, 589, 624, 700, 713], "ζ = 1": [101, 103, 103, 107, 107, 154, 157, 157, 176, 188, 242, 242, 251, 259, 259, 311, 311, 317, 382, 382, 400, 400, 451, 480, 531, 622, 622, 635, 670, 703]}, "(ζ, ζ, ζ)": {"ζ = 0": [0, 0, 0, 127, 127, 127, 149, 149, 149, 152, 152, 177, 276, 276, 289, 289, 289, 330, 376, 376, 405, 405, 405, 465, 530, 530, 620, 620, 701, 717], "ζ = 1/4*": [56, 56, 100, 118, 121, 121, 156, 156, 168, 174, 179, 179, 276, 276, 281, 305, 305, 316, 373, 373, 401, 401, 424, 468, 549, 549, 612, 612, 704, 719], "ζ = 1/2": [88, 88, 106, 106, 116, 121, 159, 159, 189, 192, 202, 202, 271, 278, 278, 297, 320, 320, 374, 374, 393, 393, 456, 457, 581, 581, 589, 589, 707, 719]}}, "density_of_states": {"bin_width_cm-1": 40, "percent_of_modes": [0, 2, 14, 7, 11, 5, 9, 10, 2, 12, 2, 6, 0, 3, 4, 6, 0, 7]}, "mean_frequency_cm-1": 324, "mean_frequency_by_element_cm-1": {"Ba": 119, "Mg": 276, "Te": 263, "O": 410}, "debye_temperature_of_the_mean_frequency_K": 621, "widest_gap_cm-1": 50, "branch_groups": [{"branches": 12, "range_cm-1": [0, 243], "kinetic_energy_percent": {"Ba": 49, "O": 32, "Te": 16}}, {"branches": 6, "range_cm-1": [251, 330], "kinetic_energy_percent": {"O": 57, "Mg": 40}}, {"branches": 6, "range_cm-1": [370, 480], "kinetic_energy_percent": {"O": 85, "Te": 11}}, {"branches": 4, "range_cm-1": [530, 635], "kinetic_energy_percent": {"O": 94}}, {"branches": 2, "range_cm-1": [670, 719], "kinetic_energy_percent": {"O": 95}}], "zero_point_energy_meV_per_atom": 60.2, "vibrational_free_energy_meV_per_atom": {"50 K": 60, "100 K": 58, "200 K": 48, "298 K": 30, "600 K": -63, "1000 K": -243}, "vibrational_entropy_J_per_K_mol_atoms": {"50 K": 1.3, "100 K": 5.4, "200 K": 14.2, "298 K": 21.4, "600 K": 36.7, "1000 K": 49.0}, "isochoric_heat_capacity_J_per_K_mol_atoms": {"50 K": 3.3, "100 K": 8.9, "200 K": 16.3, "298 K": 19.9, "600 K": 23.4, "1000 K": 24.4}, "isochoric_specific_heat_at_298_K_J_per_g_K": 0.38, "mean_on_site_force_constant_N_per_m": {"Ba": 130, "Mg": 116, "Te": 729, "O": 187}, "rms_displacement_along_one_axis_at_298_K_Å": {"Ba": 0.07, "Mg": 0.077, "Te": 0.051, "O": 0.081}, "rms_displacement_along_one_axis_at_0_K_Å": {"Ba": 0.034, "Mg": 0.052, "Te": 0.027, "O": 0.057}}, "measured": ["Measured: highest zone-centre phonon 724 cm⁻¹ (powder, Raman)."], "ground_state": {"method": "r²SCAN", "program": "dft", "energy_above_hull_meV_per_atom": 0, "magnetic_order": "none"}, "notes_on_the_results": {"notes": ["The optical frequencies at Γ are without the shift of the longitudinal modes, which takes none above the highest.", "The zone's boundary is listed only where a wave doubles the cell. The softest mode there has 66% of its kinetic energy on Ba, 22% on Te and 12% on O, and moves the atoms mostly across the wavevector. Ba moves furthest."]}, "run_times": {"this_property": ["r²SCAN single point, 5 runs (10 atoms, 128 k-points): 9 to 24 s each on 4 vCPUs (AMD EPYC), summing to 1.7 min.", "r²SCAN single point, 20 runs: from 9 s (20 atoms, 64 k-points) to 33 s (40 atoms, 32 k-points) on 16 vCPUs (AMD EPYC), summing to 6.0 min.", "r²SCAN DFPT permittivity and Born charges with their ground state (10 atoms, 5×5×5 k-mesh, further k-points of its own for the field's response): 10 s on 4 vCPUs (Intel Xeon 6975P-C).", "phonopy, phonon spectrum and thermal properties from given force constants (10 atoms): 2 s on 4 vCPUs (Intel Xeon).", "phonopy, phonon density of states from given force constants (10 atoms): 2 s on 4 vCPUs (Intel Xeon).", "phonopy, phonon dispersion from given force constants (10 atoms): 1 s on 4 vCPUs (Intel Xeon).", "Together these used 1.7 vCPU-hours."]}}